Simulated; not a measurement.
{"formula": "FeCoNiAl", "space_group": "F-43m", "property": "Bader charges", "method": {"name": "r²SCAN, with Bader's analysis of the density", "program": "our DFT code", "known_error": "In our tests on over 100 crystals, our DFT code's and VASP's mean charges of an element differed by 0.01 e in the median, and by about 0.3 e at most, in perchlorates, where our DFT code's match a calculation with all the electrons."}, "notes": ["A Bader charge is not an oxidation state: in a salt it's usually smaller, and in an alloy it also counts how the atoms share the space.", "Our own script averages the atoms' charges, and gives any maximum of the density on a bond between two like atoms of a non-metal or metalloid to those atoms.", "Electrons between the atoms, as in an electride, count as an atom's unless the density has a maximum there.", "The remaining notes are on the crystal's structure and ground state.", "r²SCAN puts the magnetic metals Cr, Fe and Co too low in energy beside many of their compounds, so one that has been made can seem unstable, most of all where that element is among its competing phases.", "r²SCAN can give a metal moments that are too large, or that the real one lacks, and can choose the wrong order."], "structure": {"cell": {"a": 5.718}, "sites": [["Fe", "4a", 0, 0, 0], ["Co", "4c", 0.25, 0.25, 0.25], ["Ni", "4d", 0.75, 0.75, 0.75], ["Al", "4b", 0.5, 0.5, 0.5]], "relaxed_in": "r²SCAN", "starting_structure": "a calculated one from the Open Quantum Materials Database"}, "values": {"mean_charges_e": {"Fe": 0.31, "Co": -0.98, "Ni": -1.17, "Al": 1.83}, "mean_basin_volumes_Å3": {"Fe": 11.1, "Co": 14.8, "Ni": 15.0, "Al": 5.9}}, "ground_state": {"method": "r²SCAN", "program": "our DFT code", "energy_above_hull_meV_per_atom": 69, "magnetic_order": "ferromagnetic"}, "repeats": [{"of": "Bader's analysis", "report": ["The program critic2 divided VASP's r²SCAN density of our DFT code's structure among the atoms by Bader's method.", "Bader charges, in e, as each element's mean: Fe +0.30, Co −0.96, Ni −1.15 and Al +1.81."]}], "run_times": {"this_property": ["Our DFT code, r²SCAN single point with Bader charges (4 atoms, 17×17×17 k-mesh, spin-polarised): 87 s on 4 vCPUs (Intel Xeon)."]}}